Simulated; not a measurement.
{"material": "amorphous Sn₄₂In₃₇Zn₂₁ oxide", "nominal_atomic_percent": {"In": 14.2, "O": 61.61, "Sn": 16.12, "Zn": 8.06}, "how_its_cells_were_made": "The learned potential PET-MAD-S 1.6 cooled 6 melts of about 99 atoms (starting temperature 3400 to 3700 K) at 75 to 230 K/ps, with its pressure corrected to DFT's, to 45% of their starting temperature, and then to 300 K in a few ps. VASP, in r²SCAN+rVV10 without spin, then relaxed each glass's atoms and volume at 0 K. Springs kept the hot anions from pairing. So fast a quench leaves more disorder than a real glass has, and the composition may really crystallise or unmix.", "cell": "Number 6 of 6. One cell's values scatter about the glass's.", "atoms_in_the_cell": {"In": 14, "O": 61, "Sn": 16, "Zn": 8}, "structure": {"method": "A learned potential's quench, last relaxed in r²SCAN+rVV10 by our DFT code.", "cubic_cell_side_angstrom": 10.801, "positions_angstrom": {"In": [[6.92, 1.58, 10.4], [6.23, 4.88, 10.24], [1.17, 9.04, 9.99], [2.05, 4.67, 4.11], [8.53, 0.02, 7.14], [6.95, 8.17, 5.03], [8.73, 3.22, 1.92], [4.94, 2.58, 2.04], [3.9, 0.68, 9.75], [1.12, 0.83, 7.5], [4.72, 10.52, 4.04], [3.36, 9.36, 6.85], [7.2, 3.24, 7.74], [0.03, 8.31, 6.11]], "O": [[4.67, 10.01, 8.42], [3.08, 1.85, 8.09], [8.88, 2.31, 3.79], [7.2, 5.21, 8.39], [10.4, 10.25, 6.7], [0.09, 1.76, 9.02], [6.28, 9.27, 2.96], [9.37, 5.12, 2.46], [8.44, 1.96, 6.39], [0.95, 8.94, 1.46], [6.09, 6.29, 5.67], [6.58, 9.12, 10.79], [1.42, 4.3, 8.79], [8.79, 7.08, 6.07], [8.46, 1.01, 1.11], [3.57, 9.22, 2.81], [9.47, 7.76, 1.25], [5.49, 7.31, 8.38], [3.35, 5.98, 5.19], [7.01, 9.52, 6.6], [10.75, 7.17, 7.83], [1.87, 9.89, 8.21], [4.7, 8.68, 5.26], [3.01, 7.23, 7.75], [9.61, 5.54, 9.86], [4.69, 6.75, 2.8], [1.31, 4.96, 0.82], [5.92, 2.47, 6.29], [0.99, 2.94, 3.17], [0.08, 4.85, 4.98], [0.96, 1.05, 1.08], [2.95, 2.5, 10.7], [10.08, 9.95, 10.12], [5.95, 3.76, 3.48], [8.84, 9.78, 3.72], [8.16, 4.35, 5.24], [9.66, 4.28, 7.42], [1.02, 10.61, 3.54], [4.1, 4.4, 7.43], [6.56, 6.45, 0.74], [2.8, 10.14, 10.79], [8.22, 8.07, 8.82], [6.86, 3.4, 0.92], [5.55, 2.99, 9.27], [0.62, 1.98, 5.86], [3.3, 0.41, 5.56], [7.43, 0.11, 8.91], [3.03, 3.03, 4.91], [3.38, 4.06, 2.11], [3.88, 7.69, 0.52], [1.55, 7.07, 10.23], [7.57, 6.8, 3.55], [1.98, 8.55, 5.42], [3.35, 1.15, 2.77], [5.22, 1.0, 0.61], [2.03, 6.49, 2.89], [10.53, 7.52, 4.13], [4.06, 5.25, 10.25], [6.23, 1.11, 3.55], [8.45, 2.67, 9.39], [10.33, 3.05, 0.47]], "Sn": [[7.05, 2.62, 4.67], [9.23, 5.93, 4.38], [6.45, 9.08, 8.63], [9.87, 3.21, 5.6], [4.54, 6.22, 6.84], [3.06, 5.94, 1.22], [1.92, 1.46, 4.33], [2.24, 10.42, 1.87], [5.58, 8.11, 1.47], [10.27, 3.72, 9.25], [8.89, 6.33, 8.02], [3.21, 7.66, 4.08], [10.12, 1.01, 10.74], [10.34, 8.98, 2.81], [1.58, 3.04, 1.28], [3.35, 3.66, 9.11]], "Zn": [[8.16, 6.38, 1.68], [4.02, 2.49, 6.42], [7.62, 10.77, 2.65], [10.77, 6.36, 0.46], [5.85, 5.6, 3.87], [8.57, 8.74, 10.61], [3.88, 7.36, 9.49], [1.45, 6.2, 8.43]]}}, "density": {"method": "The volume that VASP's r²SCAN+rVV10 gave after the learned potential's quench.", "known_error": "It was 4% from the measured density (root mean square) in 45 oxide glasses and dense films.", "g_per_cm3": 6.6}, "thermal_conductivity": {"method": "Calculated by the harmonic theory of Allen and Feldman, in r²SCAN+rVV10 without spin, by our plane-wave PAW DFT code. That relaxed the cell's atoms again at its volume, to 0.003 eV/Å, and found its force constants by perturbation theory, at 500 eV and Γ. They were interpolated to 4×4×4 wavevectors, with the long-ranged forces of the Born charges. A mode's diffusivity sums its couplings to the others by the heat flux, and we gave that sum's delta function a Gaussian's standard deviation of 1 meV, which is four spacings of the lower half of the modes. The modes have Bose–Einstein statistics, and the structure is frozen at every temperature. Anharmonicity, the long free paths of sound waves, any electrons' heat and a film's interfaces are left out.", "known_error": "It usually reads low, and it failed its check on films. For about 55 bulk oxide glasses at room temperature, it gave a median 0.8 of the measured value, and 0.65 to 1.1 for eight in ten. About a quarter of those were measured as diffusivities, which we multiplied by our own heat capacities. For 19 oxide and nitride films the median was 0.8 too, but that range was 0.5 to 1.6, and it predicted the changes between one laboratory's films no better than assuming none. In–Zn and In–Ga–Zn oxides read 0.45 to 0.75, and no oxide of Hf or Zr could be checked. Other temperatures are nearly unchecked, and the cold values can be much lower still, as Si₃N₄'s was at 100 K.", "cautions": ["Some of these results are doubtful; see the notes after them."], "at_300_k_w_per_m_k": 0.766, "along_x_y_and_z_at_300_k_w_per_m_k": [0.737, 0.791, 0.77], "by_temperature_w_per_m_k": {"100 K": 0.44, "150 K": 0.57, "200 K": 0.66, "250 K": 0.723, "300 K": 0.766, "400 K": 0.819, "500 K": 0.847, "600 K": 0.864}, "notes_on_the_results": {"cautions": ["In this cell, some interpolated modes away from Γ are imaginary, and are left out."]}}, "dielectric_response": {"method": "Perturbation theory in r²SCAN+rVV10 by our DFT code, on a shifted 2×2×2 mesh, with the ions' part from the harmonic modes at Γ. One soft mode can dominate that part in a cell.", "known_error": "These weren't themselves checked against measurements. In 356 oxide cells both constants were a median 2% above those of a method in VASP, whose static constant erred by about 25% against measured oxides. That one was 1.6 to 1.8 times too high for five of nine films with much La or Zr, and only 0.4 to 0.6 of the four highest measured constants, those of Nb₂O₅, SrTa₂O₆, LaLuO₃ and a bismuth borate.", "electronic_dielectric_constant": 4.39, "static_dielectric_constant": 16.9, "mean_born_charges_e": {"In": 3.33, "O": -2.1, "Sn": 4.02, "Zn": 2.17}}, "notes_on_the_results": {"remarks": ["1 of the 6 melts showed Bragg peaks at first, and ended amorphous only when cooled again, faster."]}, "run_times": ["r²SCAN+rVV10 relaxation, perturbation theory with a field and Allen–Feldman sums in our DFT code (99 atoms): 686 s on 16 vCPUs (AMD EPYC)."]}